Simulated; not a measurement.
{"formula": "Zr2Fe15Al2", "space_group": "R-3m", "property": "orbital make-up of the electronic states", "method": {"name": "r²SCAN, with Löwdin's projections of the states", "program": "our DFT code", "known_error": "In our tests on 61 crystals, our DFT code and VASP agreed within 0.05 eV on a centre and 1 point on a share nine times in ten, but another choice of orbitals often changes a share by 10 to 60% of itself, and typically moves a centre by 0.1 eV, or by 0.3 for an early metal's d and 0.7 for a metal's p."}, "notes": ["Our DFT code projects the states on free atoms' orbitals, made orthogonal by Löwdin's method, and our own script averages over energy, so counts and shares are approximate.", "A shell's centre is the mean energy of the middle 80% of its filled states, over all its element's atoms, and its marks are the means around their 10% and 90% points. Its count includes its share of the bonds, so a formally empty shell has one too.", "Energies are from the Fermi level, and states are counted down to −12 eV, or −17 for Zr 4d and Al 3p. A shell may have gaps between its marks, so its centre is a mean and needn't be a level. Weight in a distant band can pull a mark far out, and the centre too.", "Densities of states are of both spins, and are converged to about 5%, except beside narrow peaks and in dips. Those at the Fermi level are averaged over about 0.1 eV, so beside a steep edge they take in its tail.", "The rest of the states lies in shells that aren't named, such as most elements' outer s, or in no orbital, as between the atoms. Most metals' empty p shells aren't projected on, so their neighbours' counts and shares take in part of that weight.", "The remaining notes are on the crystal's structure and ground state.", "r²SCAN puts the magnetic metals Cr, Fe and Co too low in energy beside many of their compounds, so one that has been made can seem unstable, most of all where that element is among its competing phases.", "r²SCAN can give a metal moments that are too large, or that the real one lacks, and can choose the wrong order."], "structure": {"cell": {"a": 8.419, "c": 12.387}, "sites": [["Zr", "6c", 0, 0, 0.3498], ["Fe", "9d", 0.5, 0, 0.5], ["Fe", "18f", 0.3066, 0, 0], ["Fe", "18h", 0.1651, 0.8349, 0.4922], ["Al", "6c", 0, 0, 0.105]], "relaxed_in": "r²SCAN", "starting_structure": "a calculated one from the Alexandria database"}, "values": {"filled_shells": {"Zr 4d": {"electrons_per_atom": 3.1, "centre_eV": -2.27, "lower_mark_eV": -4.5, "upper_mark_eV": -0.6}, "Fe 3d": {"electrons_per_atom": 6.8, "centre_eV": -2.5, "lower_mark_eV": -4.4, "upper_mark_eV": -0.8}, "Al 3p": {"electrons_per_atom": 2.6, "centre_eV": -3.87, "lower_mark_eV": -6.7, "upper_mark_eV": -1.1}}, "states_at_the_fermi_level_per_eV_per_atom": 0.65, "mean_states_per_eV_per_atom_in_ranges_from_the_fermi_level": {"−1.5 to 0 eV": 1.17, "−0.3 to 0 eV": 0.66, "0 to 0.3 eV": 0.63, "0 to 1.5 eV": 0.73}, "shares_at_the_fermi_level_percent": {"Fe 3d": 71, "Zr 4d": 9, "Al 3p": 5, "the rest": 15}, "states_at_the_fermi_level_per_eV_per_atom_of_its_element": {"Zr 4d": 0.53, "Fe 3d": 0.59, "Al 3p": 0.3}}, "ground_state": {"method": "r²SCAN", "program": "our DFT code", "energy_above_hull_meV_per_atom": 94, "magnetic_order": "ferrimagnetic"}, "notes_on_the_results": {"notes": ["Within 1.5 eV of the Fermi level the density of states, per eV and atom and averaged over about 0.1 eV, is highest (1.70) at the lower end of that range. Within 1.5 eV of the Fermi level it is lowest (0.52) at +0.35 eV."]}, "run_times": {"this_property": ["Our DFT code, r²SCAN single point with density of states (19 atoms, 6×6×6 k-mesh, 11×11×11 k-mesh for the density of states, spin-polarised): 2.3 min on 16 vCPUs (Intel Xeon)."]}}